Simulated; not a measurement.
{"formula": "La6Cu5Al", "space_group": "Cmmm", "property": "electric field gradients and quadrupole couplings", "method": {"name": "r²SCAN", "program": "dft", "known_error": "In our tests on 74 crystals, 83 quadrupole couplings of various elements lay typically 10% from the measured ones, and within 25% four times in five, though small ones can be far off."}, "notes": ["The gradients are for atoms at rest. Vzz is the tensor's principal value of largest size. A coupling is the size of eQVzz/h, for the isotope's tabulated quadrupole moment Q (Stone, IAEA, INDC(NDS)-0833, 2021). A site's number counts its element's sites in the structure's order."], "caution": "Some of these results are doubtful; see the notes after them.", "values": {"sites": {"La1": {"Vzz_1e21_V_per_m2": -3.13, "asymmetry": 0.69, "isotope": "139La", "quadrupole_coupling_size_MHz": 15.6, "highest_NQR_line_MHz": 3.17}, "La2": {"Vzz_1e21_V_per_m2": -4.15, "asymmetry": 0.03, "isotope": "139La", "quadrupole_coupling_size_MHz": 20.7, "highest_NQR_line_MHz": 4.43}, "Cu1": {"Vzz_1e21_V_per_m2": 3.06, "asymmetry": 0.61, "Vzz_axis": "along a", "isotope": "63Cu", "quadrupole_coupling_size_MHz": 16.3, "highest_NQR_line_MHz": 8.63}, "Cu2": {"Vzz_1e21_V_per_m2": -1.0, "asymmetry": 0.03, "Vzz_axis": "along a", "isotope": "63Cu", "quadrupole_coupling_size_MHz": 5.34, "highest_NQR_line_MHz": 2.67}, "Cu3": {"Vzz_1e21_V_per_m2": 1.34, "asymmetry": 0.33, "Vzz_axis": "along c", "isotope": "63Cu", "quadrupole_coupling_size_MHz": 7.15, "highest_NQR_line_MHz": 3.64}, "Al": {"Vzz_1e21_V_per_m2": 0.7, "asymmetry": 0.92, "isotope": "27Al", "quadrupole_coupling_size_MHz": 2.48, "highest_NQR_line_MHz": 0.665}}}, "structure": {"cell": {"a": 5.089, "b": 15.623, "c": 7.455}, "sites": [["La", "4k", 0, 0, 0.2309], ["La", "8n", 0, 0.3275, 0.2531], ["Cu", "2b", 0.5, 0, 0], ["Cu", "4i", 0, 0.1678, 0], ["Cu", "4j", 0, 0.1444, 0.5], ["Al", "2c", 0.5, 0, 0.5]], "relaxed_in": "r²SCAN", "starting_structure": "a calculated one from the Alexandria database"}, "ground_state": {"method": "r²SCAN", "program": "dft", "energy_above_hull_meV_per_atom": 61, "magnetic_order": "none"}, "notes_on_the_results": {"notes": ["By Löwdin's projections, Cu1's d orbitals hold 9.71 electrons, and dxy + dx²−y² − (dxz + dyz)/2 − dz² is +0.01, with z along the axis of Vzz; Cu2's d orbitals hold 9.69 electrons, and dxy + dx²−y² − (dxz + dyz)/2 − dz² is 0.00, with z along the axis of Vzz; Cu3's d orbitals hold 9.69 electrons, and dxy + dx²−y² − (dxz + dyz)/2 − dz² is +0.01, with z along the axis of Vzz. These counts move charge from anions to cations, so they compare only between sites with like neighbours, and to about 0.03 electron. A positive imbalance makes Vzz more positive, but uneven p orbitals, which aren't counted, often outweigh it.", "At La1, La2 and Al, a coarser mesh of k-points may change the gradient by up to a quarter, or by 0.04 × 10²¹ V/m² where it is small.", "Where the asymmetry is near 1, Vzz's sign and axis say little."]}, "run_times": {"this_property": ["r²SCAN single point with electric field gradients, 2 runs (12 atoms): 19 s (320 k-points) and 24 s (648 k-points) on 16 vCPUs (AMD EPYC).", "r²SCAN single point (12 atoms, 320 k-points): 35 s on 16 vCPUs (Intel Xeon).", "Together these used 21 vCPU-minutes."]}}